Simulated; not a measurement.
{"formula": "Y2AsS", "space_group": "R-3m", "property": "electron–phonon coupling and superconductivity", "method": {"name": "Harmonic phonons and their coupling to the electrons by linear response in r²SCAN, without spin–orbit coupling, and then the isotropic Eliashberg equations, with an assumed μ* of 0.13, the conventional value (arXiv:cond-mat/9604124), which we take at the phonons' root mean square energy", "program": "dft", "known_error": "In our tests on 39 superconductors it gave 0.3 to 5.5 times the measured transition temperature, and typically 1.3 times, on 20 its λ was typically 1.5 times the value inferred from experiment, and a few metals that hardly superconduct, or don't, got transitions of up to 12 K."}, "notes": ["The mesh of phonons stands for a supercell 11 Å wide. The electrons' smearing of 0.4 eV, with which the phonons were calculated, can hide a weak charge-density wave. For the sums over the Fermi surface, the phonons and their coupling were interpolated onto a much denser mesh.", "A transition temperature of zero means that none was found down to 0.1 K."], "caution": "Some of these results are doubtful; see the notes after them.", "values": {"electron_phonon_coupling_lambda": 0.31, "lambda_by_the_element_that_moves": {"Y": 0.2, "As": 0.06, "S": 0.06}, "three_lowest_branches_share_of_lambda_percent": 21, "most_strongly_coupled_share_of_the_zone_that_gives_half_of_lambda_percent": 40, "superconducting_temperature_K": 0.0, "superconducting_temperature_at_other_mu_star_K": {"0.10": 0.14, "0.16": 0}, "superconducting_temperature_anisotropic_K": 0.0, "sommerfeld_coefficient_with_phonon_enhancement_mJ_per_K2_per_mol_of_formula_units": 3.7, "states_of_both_spins_at_fermi_level_per_eV_per_atom": 0.3, "plasma_energy_eV": 5.0, "root_mean_square_fermi_speed_1e6_m_per_s": 0.85, "coupling_weighted_logarithmic_mean_phonon_energy_meV": 19, "coupling_weighted_root_mean_square_phonon_energy_meV": 21, "lambda_times_mean_square_phonon_energy_meV2": 140, "phonon_energy_below_which_half_of_lambda_lies_meV": 18, "highest_phonon_energy_meV": 33}, "structure": {"cell": {"a": 4.027, "c": 19.596}, "sites": [["Y", "6c", 0, 0, 0.2499], ["As", "3a", 0, 0, 0], ["S", "3b", 0, 0, 0.5]], "relaxed_in": "r²SCAN", "starting_structure": "a calculated one from the Materials Project"}, "ground_state": {"method": "r²SCAN", "program": "dft", "energy_above_hull_meV_per_atom": 2, "magnetic_order": "none"}, "notes_on_the_results": {"notes": ["With an eighth of the points on the mesh for the Fermi surface, λ comes out 1% lower. The full mesh's density of states is within 3% of the converged one. The phonons' own mesh wasn't refined. At q = (0, 0, 1.5) and q = (0.5, 0, 0.5) in the reciprocal axes of the cell that is given, where a distortion would double the primitive cell, the phonons are merely interpolated, so an instability there could be missed."]}, "run_times": {"this_property": ["r²SCAN single point (4 atoms, 108 k-points): 5 s on 4 vCPUs (Intel Xeon).", "r²SCAN relaxation (4 atoms, 500 k-points, 3 steps): 11 s on 4 vCPUs (Intel Xeon).", "r²SCAN relaxation (4 atoms, 2,704 k-points, 3 steps): 7 s on 16 vCPUs (Intel Xeon).", "r²SCAN DFPT electron–phonon coupling with its ground state, Boltzmann resistivity and Eliashberg equations (4 atoms, 432 k-points, 16-point q-mesh, 8,192-point fine k- and q-mesh): 9.7 min on 16 vCPUs (Intel Xeon).", "Together these used 2.6 vCPU-hours."]}}